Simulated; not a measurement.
{"material": "amorphous Hf₅₅Zr₂₉Si₁₆ oxide", "family": "amorphous high-κ oxides", "design": {"base": "Hf", "second": "Zr", "second_percent": 29, "third": "Si", "third_percent": 16, "fourth": null, "fourth_percent": 0, "nitrogen": 0}, "nominal_atomic_percent": {"Hf": 18.33, "O": 66.67, "Si": 5.33, "Zr": 9.67}, "method": "One cell of this glass, which learned potentials quenched from the melt and DFT then relaxed. One cell's values scatter about the glass's. Springs kept the hot anions from pairing. So fast a quench leaves more disorder than a real glass has, and the composition may really crystallise or unmix. VASP then calculated the cells in r²SCAN+rVV10 at one k-point, without spin. A cell counts as relaxed if no force is over 0.15 eV/Å. A learned potential proposes how the ions follow a strain or a field, and directions in which it slides are pinned. That can leave one cell's modulus a fifth too high. The moduli are Voigt's averages, an upper bound. Neighbours are counted within 1.32 times the cation's usual distance to its three nearest anions, and their means are over the cations. The mean bond length averages each kind of bond's median. The formation energy is from the elements' crystals and molecules, whose runs had their own cutoff and k-meshes, with no correction. The electrons' responses are plain r²SCAN's. The spectrum is of independent electrons on a finer mesh, with the empty bands raised by HSE06's shift. Tauc's line is fitted where α is 30,000 to 200,000 per cm, and no gap is given where it ends well below the cells' lowest transitions. The index is at 633 nm, from ε∞ in a finite field, with that spectrum's dispersion.", "check_against_measurements": {"summary": "Against measurements on dense films and bulk glasses of oxides and oxynitrides, this method's mean error, and its root-mean-square error in a change, were: density 1% low and 5% (45 cases); Young's modulus 18% low and 21% (29 cases); index 1% high and 3% (34 cases); dielectric constant κ 3% low and 37% (76 cases); Tauc gap 13% low and 23% (31 cases, and 1 with no value). Over amorphous materials of all sorts, they were 1% high and 2% for 50 bond lengths, and 1% high and 13% for 53 coordination numbers. No formation energy or thermal conductivity was compared.", "properties": {"density": {"bar": "met", "least_change_taken_as_resolved": "12%"}, "Young's modulus": {"bar": "missed, with an error in a change of 21% (23% among films), against a bar of 11% and 64% for predicting no change", "least_change_taken_as_resolved": "26%"}, "refractive index": {"bar": "missed, with an error in a change of 4.1% among films, against a bar of 3.5% and 19% for predicting no change", "least_change_taken_as_resolved": "7%"}, "dielectric constant κ": {"bar": "missed, with an error in a change of 37% (45% among films), against a bar of 15% and 90% for predicting no change", "least_change_taken_as_resolved": "57%"}, "Tauc gap": {"bar": "missed, with an error in a change of 23%, against a bar of 9% and 39% for predicting no change", "least_change_taken_as_resolved": "26%"}, "mean bond length": {"bar": "missed, with an error in a change of 2.7% among films, against a bar of 2% and 22% for predicting no change", "least_change_taken_as_resolved": "4%"}, "mean coordination number": {"bar": "missed, with an error in a change of 13% (15% among films), against a bar of 10% and 69% for predicting no change", "least_change_taken_as_resolved": "17%"}}}, "atoms_in_the_cell": {"Hf": 18, "O": 66, "Si": 5, "Zr": 10}, "density_g_per_cm3": 7.534, "youngs_modulus_gpa": 176.427, "mean_coordination": 6.364, "mean_bond_length_angstrom": 2.086, "formation_energy_ev_per_atom": -3.596, "static_dielectric_constant": 18.679, "refractive_index": 2.08, "tauc_gap_ev": 5.376, "bulk_modulus_gpa": 145.789, "shear_modulus_gpa": 67.945, "electronic_dielectric_constant": 4.203, "hse06_gap_between_levels_at_gamma_ev": 5.154, "failures": [], "structure_from_the_learned_potential": {"cubic_cell_side_angstrom": 10.56, "positions_angstrom": {"Hf": [[7.772, 8.532, 4.21], [6.677, 5.967, 8.602], [4.731, 1.223, 6.264], [4.676, 9.258, 3.445], [0.453, 2.701, 6.726], [8.145, 2.225, 4.546], [3.571, 6.079, 3.253], [5.28, 4.396, 5.921], [9.761, 3.47, 1.641], [7.953, 0.581, 1.743], [10.301, 0.062, 9.009], [7.56, 10.195, 7.015], [7.895, 2.952, 7.82], [9.971, 7.656, 7.32], [2.893, 3.642, 1.176], [4.794, 0.085, 10.063], [4.714, 7.903, 6.592], [0.879, 6.26, 0.477]], "O": [[2.423, 7.247, 9.722], [2.659, 5.722, 1.306], [1.054, 1.468, 8.355], [4.292, 0.5, 4.311], [0.217, 5.335, 2.242], [1.406, 10.146, 2.807], [7.979, 4.435, 9.4], [8.718, 6.626, 4.13], [3.303, 1.774, 10.494], [10.528, 6.3, 6.073], [5.647, 5.373, 10.28], [6.551, 9.881, 2.962], [7.512, 7.417, 2.092], [1.021, 2.681, 1.163], [0.488, 6.06, 8.844], [8.027, 9.474, 0.41], [9.897, 3.67, 8.199], [5.932, 7.964, 4.651], [6.927, 4.641, 7.074], [0.878, 8.975, 8.384], [10.149, 4.747, 10.559], [5.64, 9.892, 6.347], [1.723, 6.802, 4.067], [9.114, 9.272, 2.662], [9.165, 3.915, 3.597], [8.912, 1.052, 7.882], [4.333, 5.966, 5.145], [4.114, 10.422, 1.706], [2.667, 9.853, 10.166], [8.483, 2.195, 0.584], [4.684, 6.042, 7.68], [4.517, 3.221, 7.323], [1.879, 4.011, 7.433], [4.177, 7.771, 2.185], [0.05, 0.209, 0.33], [4.519, 2.854, 4.747], [3.68, 8.844, 8.035], [5.544, 8.739, 10.405], [2.378, 7.108, 6.712], [8.477, 8.472, 6.139], [9.442, 1.421, 2.938], [6.824, 4.005, 4.609], [10.091, 7.678, 0.793], [2.87, 1.906, 2.545], [2.905, 4.25, 9.722], [5.529, 5.691, 2.6], [6.452, 7.944, 7.957], [8.412, 0.067, 4.975], [6.107, 1.115, 0.756], [6.408, 2.502, 9.068], [0.655, 8.861, 5.455], [7.867, 4.537, 1.476], [6.919, 1.945, 2.957], [9.124, 3.009, 6.055], [8.784, 6.273, 8.173], [2.863, 4.238, 3.238], [4.234, 0.842, 8.249], [4.895, 3.316, 1.456], [8.747, 9.099, 8.575], [7.444, 7.272, 10.142], [3.37, 8.574, 4.982], [0.598, 1.355, 5.073], [2.681, 1.782, 6.332], [1.024, 3.858, 5.045], [6.805, 1.714, 6.314], [6.603, 10.303, 8.914]], "Si": [[1.924, 7.842, 5.324], [7.115, 8.804, 9.48], [9.606, 5.048, 9.016], [8.722, 8.288, 1.337], [2.42, 8.724, 9.026]], "Zr": [[4.958, 1.568, 2.56], [5.742, 6.962, 0.948], [2.473, 2.557, 4.431], [7.442, 5.304, 3.235], [10.529, 10.381, 4.081], [2.608, 5.662, 8.229], [1.898, 0.581, 1.147], [10.548, 5.44, 4.287], [6.638, 3.312, 0.256], [2.993, 2.456, 8.506]]}}, "structure_relaxed_by_dft": {"cubic_cell_side_angstrom": 10.546, "positions_angstrom": {"Hf": [[7.756, 8.538, 4.196], [6.677, 5.955, 8.586], [4.717, 1.225, 6.262], [4.657, 9.264, 3.435], [0.464, 2.683, 6.715], [8.11, 2.229, 4.544], [3.556, 6.065, 3.244], [5.269, 4.4, 5.928], [9.751, 3.463, 1.646], [7.959, 0.586, 1.723], [10.276, 0.061, 9.007], [7.545, 10.166, 7.002], [7.89, 2.94, 7.81], [9.959, 7.654, 7.313], [2.895, 3.629, 1.171], [4.798, 0.101, 10.045], [4.714, 7.888, 6.566], [0.885, 6.246, 0.478]], "O": [[2.423, 7.24, 9.714], [2.674, 5.713, 1.303], [1.047, 1.458, 8.359], [4.264, 0.515, 4.312], [0.23, 5.314, 2.239], [1.406, 10.115, 2.806], [7.972, 4.427, 9.39], [8.71, 6.633, 4.111], [3.305, 1.765, 10.484], [10.51, 6.287, 6.069], [5.637, 5.356, 10.256], [6.535, 9.919, 2.962], [7.471, 7.425, 2.095], [1.022, 2.667, 1.173], [0.498, 6.045, 8.84], [8.001, 9.465, 0.397], [9.881, 3.662, 8.175], [5.92, 7.962, 4.636], [6.927, 4.622, 7.07], [0.881, 8.972, 8.379], [10.15, 4.727, 10.546], [5.63, 9.879, 6.328], [1.717, 6.794, 4.065], [9.091, 9.259, 2.64], [9.142, 3.915, 3.599], [8.892, 1.041, 7.873], [4.325, 5.971, 5.14], [4.116, 10.404, 1.708], [2.675, 9.848, 10.149], [8.487, 2.197, 0.571], [4.706, 6.03, 7.653], [4.513, 3.216, 7.321], [1.873, 4.01, 7.431], [4.163, 7.761, 2.192], [0.032, 0.201, 0.345], [4.512, 2.863, 4.747], [3.684, 8.826, 8.018], [5.523, 8.729, 10.387], [2.376, 7.1, 6.706], [8.465, 8.456, 6.127], [9.428, 1.419, 2.946], [6.813, 4.008, 4.618], [10.059, 7.651, 0.771], [2.88, 1.895, 2.53], [2.898, 4.244, 9.715], [5.51, 5.677, 2.59], [6.457, 7.94, 7.944], [8.392, 0.062, 4.966], [6.114, 1.109, 0.758], [6.39, 2.491, 9.063], [0.643, 8.85, 5.462], [7.87, 4.546, 1.473], [6.933, 1.994, 2.918], [9.124, 2.978, 6.042], [8.779, 6.266, 8.173], [2.848, 4.224, 3.227], [4.223, 0.84, 8.235], [4.888, 3.309, 1.451], [8.742, 9.079, 8.563], [7.429, 7.257, 10.145], [3.358, 8.581, 4.976], [0.623, 1.341, 5.06], [2.671, 1.781, 6.341], [1.029, 3.841, 5.041], [6.79, 1.717, 6.301], [6.592, 10.295, 8.897]], "Si": [[1.918, 7.838, 5.321], [7.089, 8.789, 9.467], [9.602, 5.036, 9.007], [8.692, 8.265, 1.317], [2.424, 8.717, 9.014]], "Zr": [[4.977, 1.565, 2.563], [5.707, 6.945, 0.943], [2.48, 2.542, 4.416], [7.428, 5.301, 3.235], [10.51, 10.367, 4.078], [2.612, 5.654, 8.22], [1.898, 0.576, 1.149], [10.535, 5.425, 4.287], [6.637, 3.312, 0.259], [2.98, 2.451, 8.499]]}}, "run_times": ["melt and quench on the learned potential PET-MAD-S 1.6 (with VASP's single points, to correct its pressure), 6 runs (99 to 102 atoms): 8,318 to 9,343 s each on 4 vCPUs (AMD EPYC).", "r²SCAN+rVV10 relaxation in VASP, 6 runs (99 to 102 atoms): 233 to 593 s each on 16 vCPUs (AMD EPYC, Intel Xeon).", "r²SCAN response to a field in VASP, 4 runs (99 to 102 atoms): 880 to 2,900 s each on 16 vCPUs (AMD EPYC, Intel Xeon).", "r²SCAN+rVV10 force constants in VASP, 4 runs (99 to 102 atoms): 787 to 856 s each on 16 vCPUs (AMD EPYC).", "r²SCAN+rVV10 elastic constants in VASP, 6 runs (99 to 102 atoms): 743 to 1,085 s each on 16 vCPUs (AMD EPYC, Intel Xeon).", "HSE06 levels in VASP, 4 runs (99 to 102 atoms): 174 to 294 s each on 16 vCPUs (AMD EPYC, Intel Xeon).", "r²SCAN optical spectrum in VASP, 4 runs (99 to 102 atoms): 533 to 935 s each on 16 vCPUs (AMD EPYC, Intel Xeon)."]}